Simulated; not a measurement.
{"formula": "Ba8Ag2Al", "space_group": "Cm", "property": "Bader charges", "method": {"name": "r²SCAN, with Bader's analysis of the density", "program": "our DFT code", "known_error": "In our tests on over 100 crystals, our DFT code's and VASP's mean charges of an element differed by 0.01 e in the median, and by about 0.3 e at most, in perchlorates, where our DFT code's match a calculation with all the electrons."}, "notes": ["Sites are numbered by element in the order of the structure's list, and are given only where an element's atoms differ by 0.05 e or more.", "A Bader charge is not an oxidation state: in a salt it's usually smaller, and in an alloy it also counts how the atoms share the space.", "Our own script averages the atoms' charges, and gives any maximum of the density on a bond between two like atoms of a non-metal or metalloid to those atoms.", "Electrons between the atoms, as in an electride, count as an atom's unless the density has a maximum there.", "The remaining notes are on the crystal's structure and ground state.", "r²SCAN can give a metal moments that are too large, or that the real one lacks, and can choose the wrong order."], "caution": "The crystal's structure or ground state is in some doubt; see the notes after the results.", "values": {"mean_charges_e": {"Ba": 0.69, "Ag": -1.74, "Al": -2.08}, "charges_of_unlike_sites_e": {"Ba1": 0.87, "Ba2": 0.9, "Ba3": 0.63, "Ba4": 0.64, "Ba5": 0.62}, "mean_basin_volumes_Å3": {"Ba": 47.7, "Ag": 55.4, "Al": 62.3}}, "structure": {"cell": {"a": 10.134, "b": 14.842, "c": 7.73, "beta": 107.57}, "sites": [["Ba", "2a", 0, 0, 0], ["Ba", "2a", 0.2978, 0, 0.6074], ["Ba", "4b", 0.1339, 0.2947, 0.7797], ["Ba", "4b", 0.35, 0.3684, 0.3948], ["Ba", "4b", 0.4318, 0.1403, 0.1618], ["Ag", "4b", 0.1523, 0.1819, 0.3166], ["Al", "2a", 0.6503, 0, 0.0201]], "relaxed_in": "r²SCAN", "starting_structure": "a calculated one from the Alexandria database"}, "ground_state": {"method": "r²SCAN", "program": "our DFT code", "energy_above_hull_meV_per_atom": 84, "magnetic_order": "ferromagnetic", "kind_of_order_is_decided_in_this_method": false}, "notes_on_the_results": {"notes": ["The remaining notes are on the crystal's structure and ground state.", "The magnetic order is undecided, since no order with opposed spins was tried."]}, "run_times": {"this_property": ["Our DFT code, r²SCAN single point with Bader charges (11 atoms, 160 k-points, spin-polarised): 25 min on 16 vCPUs (Intel Xeon)."]}}